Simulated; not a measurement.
{"material": "amorphous Si₅₅K₂₃Mg₂₂ oxide", "family": "silicate glasses and oxynitrides", "design": {"base": "Si", "second": "K", "second_percent": 23, "third": "Mg", "third_percent": 22, "fourth": null, "fourth_percent": 0, "nitrogen": 0}, "nominal_atomic_percent": {"K": 9.45, "Mg": 9.03, "O": 58.93, "Si": 22.59}, "method": "One cell of this glass, which learned potentials quenched from the melt and DFT then relaxed. One cell's values scatter about the glass's. Springs kept the hot anions from pairing. So fast a quench leaves more disorder than a real glass has, and the composition may really crystallise or unmix. VASP then calculated the cells in r²SCAN+rVV10 at one k-point, without spin. A learned potential proposes how the ions follow a strain or a field, and directions in which it slides are pinned. That can leave one cell's modulus a fifth too high. The moduli are Voigt's averages, an upper bound. Neighbours are counted within 1.32 times the cation's usual distance to its three nearest anions, and their means are over the cations. The mean bond length averages each kind of bond's median. The formation energy is from the elements' crystals and molecules, with no correction. The electrons' responses are plain r²SCAN's. The spectrum is of independent electrons on a finer mesh, with the empty bands raised by HSE06's shift. Tauc's line is fitted where α is 30,000 to 200,000 per cm, and no gap is given where it ends well below the cells' lowest transitions. The index is at 633 nm, from ε∞ in a finite field, with that spectrum's dispersion.", "check_against_measurements": {"summary": "Against measurements on dense films and bulk glasses of oxides and oxynitrides, this method's mean error, and its root-mean-square error in a change, were: density 1% low and 5% (45 cases); Young's modulus 18% low and 21% (29 cases); index 1% high and 3% (34 cases); dielectric constant κ 3% low and 37% (76 cases); Tauc gap 13% low and 23% (31 cases, and 1 with no value). Over amorphous materials of all sorts, they were 1% high and 2% for 50 bond lengths, and 1% high and 13% for 53 coordination numbers. No formation energy or thermal conductivity was compared.", "properties": {"density": {"bar": "met", "least_change_taken_as_resolved": "12%"}, "Young's modulus": {"bar": "missed, with an error in a change of 21% (23% among films), against a bar of 11% and 64% for predicting no change", "least_change_taken_as_resolved": "26%"}, "refractive index": {"bar": "missed, with an error in a change of 4.1% among films, against a bar of 3.5% and 19% for predicting no change", "least_change_taken_as_resolved": "7%"}, "dielectric constant κ": {"bar": "missed, with an error in a change of 37% (45% among films), against a bar of 15% and 90% for predicting no change", "least_change_taken_as_resolved": "45%"}, "Tauc gap": {"bar": "missed, with an error in a change of 23%, against a bar of 9% and 39% for predicting no change", "least_change_taken_as_resolved": "26%"}, "mean bond length": {"bar": "missed, with an error in a change of 2.7% among films, against a bar of 2% and 22% for predicting no change", "least_change_taken_as_resolved": "4%"}, "mean coordination number": {"bar": "missed, with an error in a change of 13% (15% among films), against a bar of 10% and 69% for predicting no change", "least_change_taken_as_resolved": "17%"}}}, "atoms_in_the_cell": {"K": 10, "Mg": 9, "O": 60, "Si": 23}, "density_g_per_cm3": 2.403, "youngs_modulus_gpa": 59.616, "mean_coordination": 5.0, "mean_bond_length_angstrom": 2.182, "formation_energy_ev_per_atom": -2.882, "static_dielectric_constant": 5.714, "refractive_index": 1.505, "tauc_gap_ev": 5.648, "bulk_modulus_gpa": 36.811, "shear_modulus_gpa": 24.232, "electronic_dielectric_constant": 2.237, "hse06_gap_between_levels_at_gamma_ev": 5.232, "failures": [], "structure_from_the_learned_potential": {"cubic_cell_side_angstrom": 11.57, "positions_angstrom": {"K": [[7.539, 4.431, 2.936], [7.411, 5.818, 6.634], [3.574, 2.863, 10.401], [5.706, 8.134, 0.737], [0.604, 10.382, 0.631], [9.56, 2.13, 9.522], [9.733, 7.0, 11.401], [2.806, 3.646, 6.739], [3.106, 11.347, 6.112], [3.627, 0.668, 2.116]], "Mg": [[3.697, 6.947, 3.546], [0.989, 7.126, 5.616], [9.496, 6.804, 4.01], [6.026, 1.155, 8.0], [2.442, 6.504, 8.553], [0.79, 2.035, 4.378], [11.039, 4.333, 3.301], [2.202, 7.712, 0.246], [10.67, 6.738, 8.243]], "O": [[10.594, 11.356, 7.481], [9.287, 9.076, 3.283], [5.221, 10.923, 11.548], [9.555, 1.553, 5.714], [5.5, 7.214, 5.531], [2.541, 1.335, 8.172], [0.209, 3.677, 5.217], [3.343, 3.896, 1.914], [7.493, 6.794, 3.816], [9.678, 4.945, 4.623], [0.368, 3.283, 10.627], [3.314, 5.124, 4.204], [1.03, 5.27, 2.355], [7.706, 0.011, 11.116], [2.887, 7.663, 5.2], [11.261, 5.814, 6.641], [5.158, 3.294, 3.915], [10.282, 11.463, 2.429], [2.673, 2.414, 4.048], [4.493, 9.164, 9.744], [7.389, 3.099, 5.369], [11.06, 8.927, 8.791], [9.44, 7.95, 5.642], [1.704, 1.549, 0.744], [3.874, 6.294, 7.359], [9.303, 9.753, 0.731], [1.603, 10.369, 8.441], [3.211, 6.592, 1.613], [9.803, 10.82, 9.943], [9.401, 10.651, 5.286], [6.229, 1.361, 1.172], [2.054, 4.683, 9.03], [9.513, 3.796, 6.934], [11.088, 2.442, 2.852], [11.349, 5.769, 9.837], [0.287, 0.375, 5.211], [7.79, 1.926, 7.716], [8.591, 1.886, 2.162], [7.683, 10.989, 2.337], [7.892, 8.961, 10.343], [1.268, 7.775, 7.463], [3.171, 9.391, 0.458], [0.621, 0.758, 10.015], [5.704, 10.865, 8.107], [6.52, 1.183, 3.811], [10.199, 5.995, 2.21], [5.238, 8.129, 3.162], [6.422, 8.232, 8.281], [7.168, 9.194, 4.847], [0.503, 7.726, 1.199], [1.928, 5.216, 11.497], [5.248, 1.729, 6.194], [1.841, 8.019, 9.881], [10.602, 1.517, 0.401], [0.115, 7.207, 3.893], [3.026, 11.412, 10.306], [8.78, 7.018, 8.741], [5.827, 1.569, 10.033], [8.677, 9.578, 7.951], [4.193, 8.93, 7.101]], "Si": [[3.561, 3.683, 3.597], [7.946, 8.361, 8.768], [2.429, 5.181, 1.486], [5.228, 9.384, 8.273], [10.43, 0.188, 5.869], [10.184, 1.478, 1.983], [8.519, 2.551, 6.461], [0.958, 4.753, 10.191], [1.949, 0.267, 9.143], [9.148, 10.301, 2.266], [6.366, 7.852, 4.261], [4.069, 7.475, 6.307], [0.092, 6.719, 2.366], [6.193, 0.626, 11.237], [8.799, 9.206, 4.934], [10.601, 4.543, 5.903], [0.547, 1.806, 11.305], [10.073, 10.204, 8.453], [8.624, 10.293, 10.917], [5.997, 2.298, 4.925], [1.157, 8.83, 8.666], [7.242, 0.977, 2.399], [3.91, 10.19, 10.87]]}}, "structure_relaxed_by_dft": {"cubic_cell_side_angstrom": 11.525, "positions_angstrom": {"K": [[7.536, 4.416, 2.929], [7.409, 5.796, 6.581], [3.543, 2.847, 10.387], [5.717, 8.139, 0.74], [0.603, 10.343, 0.634], [9.535, 2.099, 9.474], [9.683, 6.992, 11.365], [2.797, 3.612, 6.702], [3.174, 11.322, 6.079], [3.607, 0.638, 2.109]], "Mg": [[3.68, 6.934, 3.507], [0.978, 7.104, 5.581], [9.463, 6.782, 3.985], [5.997, 1.16, 7.981], [2.41, 6.464, 8.506], [0.809, 2.02, 4.36], [11.003, 4.304, 3.29], [2.195, 7.686, 0.236], [10.608, 6.717, 8.207]], "O": [[10.557, 11.334, 7.453], [9.248, 9.008, 3.288], [5.21, 10.88, 11.506], [9.531, 1.55, 5.66], [5.477, 7.179, 5.503], [2.529, 1.351, 8.122], [0.234, 3.658, 5.203], [3.355, 3.871, 1.886], [7.464, 6.785, 3.775], [9.647, 4.926, 4.614], [0.317, 3.281, 10.603], [3.287, 5.112, 4.162], [1.028, 5.241, 2.335], [7.689, 0.032, 11.088], [2.869, 7.635, 5.156], [11.236, 5.799, 6.622], [5.16, 3.304, 3.897], [10.243, 11.4, 2.451], [2.69, 2.39, 4.025], [4.462, 9.115, 9.713], [7.371, 3.1, 5.348], [11.014, 8.886, 8.735], [9.393, 7.892, 5.649], [1.696, 1.556, 0.749], [3.847, 6.253, 7.319], [9.27, 9.699, 0.738], [1.6, 10.341, 8.394], [3.209, 6.569, 1.588], [9.78, 10.774, 9.911], [9.383, 10.598, 5.27], [6.193, 1.361, 1.189], [2.019, 4.645, 8.978], [9.497, 3.772, 6.924], [11.06, 2.421, 2.851], [11.292, 5.771, 9.801], [0.315, 0.352, 5.18], [7.769, 1.9, 7.683], [8.552, 1.87, 2.189], [7.64, 10.923, 2.347], [7.839, 8.94, 10.303], [1.28, 7.759, 7.408], [3.147, 9.368, 0.474], [0.612, 0.762, 9.974], [5.664, 10.828, 8.084], [6.48, 1.16, 3.83], [10.147, 5.949, 2.189], [5.207, 8.132, 3.149], [6.382, 8.193, 8.234], [7.132, 9.169, 4.855], [0.493, 7.692, 1.176], [1.926, 5.185, 11.435], [5.207, 1.758, 6.195], [1.832, 7.987, 9.838], [10.543, 1.488, 0.409], [0.101, 7.178, 3.866], [3.019, 11.383, 10.259], [8.727, 6.982, 8.712], [5.803, 1.589, 10.001], [8.633, 9.551, 7.912], [4.154, 8.893, 7.071]], "Si": [[3.562, 3.667, 3.568], [7.9, 8.333, 8.73], [2.43, 5.153, 1.467], [5.19, 9.345, 8.243], [10.407, 0.188, 5.837], [10.141, 1.457, 1.995], [8.5, 2.535, 6.434], [0.932, 4.733, 10.148], [1.938, 0.283, 9.097], [9.109, 10.24, 2.278], [6.336, 7.837, 4.242], [4.043, 7.441, 6.271], [0.083, 6.68, 2.338], [6.17, 0.64, 11.204], [8.762, 9.157, 4.942], [10.579, 4.523, 5.891], [0.529, 1.802, 11.268], [10.033, 10.172, 8.414], [8.595, 10.26, 10.885], [5.972, 2.302, 4.921], [1.159, 8.802, 8.618], [7.201, 0.96, 2.415], [3.891, 10.159, 10.833]]}}, "run_times": ["melt and quench on the learned potential PET-MAD-S 1.6, 6 runs (96 to 102 atoms): 3,449 to 4,314 s each on 4 vCPUs (Intel Xeon).", "r²SCAN+rVV10 relaxation in VASP, 6 runs (96 to 102 atoms): 253 to 933 s each on 16 vCPUs (AMD EPYC, Intel Xeon).", "r²SCAN response to a field in VASP, 4 runs (96 to 102 atoms): 903 to 1,432 s each on 16 vCPUs (Intel Xeon).", "r²SCAN+rVV10 force constants in VASP, 4 runs (96 to 102 atoms): 438 to 726 s each on 16 vCPUs (AMD EPYC, Intel Xeon).", "r²SCAN+rVV10 elastic constants in VASP, 6 runs (96 to 102 atoms): 648 to 977 s each on 16 vCPUs (AMD EPYC, Intel Xeon).", "HSE06 levels in VASP, 4 runs (96 to 102 atoms): 125 to 194 s each on 16 vCPUs (AMD EPYC, Intel Xeon).", "r²SCAN optical spectrum in VASP, 4 runs (96 to 102 atoms): 415 to 999 s each on 16 vCPUs (AMD EPYC, Intel Xeon).", "r²SCAN response to a field in VASP (again, by damped steps, as the Born charges had missed their sum rule), 3 runs (96 to 102 atoms): 854 to 1,192 s each on 16 vCPUs (AMD EPYC, Intel Xeon)."]}